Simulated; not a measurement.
{"formula": "GaAs", "space_group": "F-43m", "property": "point defect", "of": {"defect": "In on Ga's site"}, "method": {"name": "r²SCAN supercell at one k-point, searched from several starting structures in PBEsol, corrected for its size, and set against HSE06's band edges, with the energies of the states that are stable or nearly so from a larger supercell of 128 atoms", "program": "VASP 6.6.1, with our DFT code for the band edges and the permittivity, and pydefect 0.10.1 for the correction", "known_error": "This sort of defect wasn't checked systematically, but donors' levels deeper than 0.1 eV were 0.4 eV from measured ones on average, and anion vacancies' 0.6 eV; formation energies were 0.5 eV off for Schottky and Frenkel pairs, nearly all in halides, and a like calculation of neutral oxygen vacancies was 0.8 eV off; those tests had no larger supercell."}, "notes": ["An electron that might trap itself beside it wasn't sought. Only the nearest neighbours are listed, so longer bonds may be left out."], "values": {"host_band_gap_eV": 1.35, "stable_charges": [0], "transition_levels": [], "formation_energy_with_fermi_level_at_valence_band_top_eV": {"0": 0.19}, "formation_energy_with_fermi_level_in_mid_gap_eV": 0.19, "growth_for_these_energies": {"favours_the_defect": "most", "chemical_potentials_from_elements_at_0_K_eV": {"In": -0.78, "Ga": -0.91}, "in_equilibrium_with": ["solid InAs from the Materials Project"]}}, "structure": {"cell": {"a": 5.666}, "sites": [["Ga", "4a", 0, 0, 0], ["As", "4c", 0.25, 0.25, 0.25]], "relaxed_in": "r²SCAN", "starting_structure": "a measured one from the Crystallography Open Database"}, "ground_state": {"method": "r²SCAN", "program": "our DFT code", "energy_above_hull_meV_per_atom": 0, "magnetic_order": "none"}, "notes_on_the_results": {"notes": ["Charges from +2 to −2 were calculated, in a supercell of 54 atoms whose images lie 12.0 Å apart. There, at one mean-value k-point, away from Γ, VASP relaxed 14 defect structures with PBEsol, and then, with r²SCAN, the best at each charge that the defect held. A relaxation stops, often at its first step in the second functional, once it is predicted to gain under 4 meV more in the first or 8 meV in the second, and that gain is counted. One that runs out of steps may have up to 50 meV left. The size correction (after Kumagai and Oba) uses a static permittivity of 13.6.", "Aligned by the mean electrostatic potential, HSE06's valence-band top lies 0.16 eV below r²SCAN's, and its conduction-band bottom 0.25 eV above r²SCAN's, whose gap is 0.94 eV with the supercell's settings. Unless it is said below, a deep level stays put while those edges move, so its depth changes by that edge's shift.", "With r²SCAN, VASP also relaxed the states that are stable or nearly so in a larger supercell, of 128 atoms whose images lie 16.0 Å apart, and corrected them likewise. That changed their energies by −0.03 eV at 0. The results include those changes, while the structures and any other state's energy are the first cell's. Counting from the valence-band top, the first cell alone gave no level in the gap.", "The defect is neutral at every Fermi level, with no level in the gap.", "At a charge of 0, it has 4 As at 2.58 Å, where Ga had 4 As at 2.45 Å.", "The functionals r²SCAN, HSE06 and DD-RSH-CAM agree that this defect stays neutral, with no donor or acceptor level. These results aren't independent: each hybrid starts from r²SCAN's structures and spins and tries no other charge, and r²SCAN takes HSE06's band edges.", "Across a series of dopants on Ga's site in this crystal, r²SCAN, HSE06 and DD-RSH-CAM mostly agree on the trend of the levels that all three give as values. Among 19 dopants, 142 pairs of those levels have the same charges and lie at least 5% of the gap apart in some functional, and all three put 128 of these pairs in the same order. That leaves out any level that one of them doesn't settle, on which they may agree less. On whether a dopant can turn positive, negative, both or neither anywhere in the gap, they agree for 26 of the 29 whose stable charges all three give.", "The remaining notes are on the crystal's structure and ground state.", "At its size, the gap in r²SCAN is typically 20 to 40% too narrow, by our tests, and can be under half the real one."]}, "run_times": {"this_property": ["Our DFT code, r²SCAN single point (2 atoms, 6×6×6 k-mesh): 3 s on 4 vCPUs (AMD EPYC).", "Our DFT code, HSE06 single point with band energies (2 atoms, 7×7×7 k-mesh, bands at 1 k-point): 8 s on 16 vCPUs (AMD EPYC).", "Our DFT code, r²SCAN single point with band energies (2 atoms, 7×7×7 k-mesh, bands at 4 k-points): 4 s on 4 vCPUs (AMD EPYC).", "Our DFT code, r²SCAN DFPT Γ-point phonons, permittivity and Born charges with their ground state (2 atoms, 8×8×8 k-mesh, further k-points of its own for the field's response): 16 s on 4 vCPUs (Intel Xeon).", "pydefect, finite-size charge corrections, 11 runs: 2 s each on 4 vCPUs, summing to 22 s.", "Its runs, timed or not, include those on the perfect crystal, and any on an element, but not those behind its hull of competing phases."]}}